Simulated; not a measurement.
{"what": "The least recoil energy that knocks SiO off a surface, as in sputtering and in the ion step of plasma atomic layer etching", "surface": "Si₀.₅Ge₀.₅(100)-(2×1), with one H on each dimer atom, then modified (added O: 16 in the cell, or 13.1 per nm²)", "kick": "It's given to the group SiO, led by its Si, with ligands that it shared with its neighbours, along the outward normal. All its atoms get the same velocity, whereas a real collision usually hits one. Of a recoil of the Si alone, only 64% would be the motion of the group as a whole, so its threshold could be quite different.", "series": "Other records change the material, its ending, the modifier, its coverage, the kicked atoms or the angle.", "method": "Born–Oppenheimer molecular dynamics in plane-wave PAW DFT, with r²SCAN in VASP, a cutoff of 400 eV and no dipole correction. It has a shifted 2×2 mesh, Gaussian smearing of 0.08 eV, whose free energy it follows, and the PAW files Ge, H, O and Si.", "search": "The kicked atoms are given one common velocity, and the rest start still, at 0 K. Velocity Verlet moves them on VASP's forces, with no thermostat and a time step that keeps each move under about 0.1 Å. As bonds stretch, the electrons are solved again from spin-polarised starts, and a lower state is taken. A trial near the threshold then goes back to about where that state became the lower. The energy that it still gains is added to the outward motion of the kicked atoms and their ligands. A trial ends once the leading atom has turned back, or has come clear, with whatever it carries, by 2.5 Å more than the covalent radii's sum and at least 4 Å, or by 0.8 Å less once it's over the whole slab and pulled by under 0.2 eV/Å. One that does neither in 1.6 ps or 700 steps, or that nears the slab's next image, counts as not leaving. One that is clear counts as leaving if it has energy to spare. That is its kinetic energy along the normal, less the binding that remains and the numerical drift of the total energy, of which a hot molecule, or one with atoms that weren't kicked, is charged only its rise's share. The binding comes from the slab and the fragment calculated apart, each neutral and as it stands. Kicks are tried until one that takes it off and one that doesn't lie within 6%. That assumes that a stronger kick never does less, which can fail where the atom runs into others or can take them with it. Where that seemed likely, a weaker kick was tried too.", "limits": "This is one site and one direction, and counts only the first flight. What leaves is taken to be neutral, and the electrons stay in their lowest state that was found. Their total spin is free to change, which a real flight may be too quick for, and would then cost more. There are no vibrations, which would spread the threshold, and no spin–orbit coupling, which would lower it for a heavy open-shell atom. It isn't the ion energy at which sputtering begins, since an ion passes on only part of its energy, and that has to be turned outwards.", "check_against_measurements": "Three thresholds in r²SCAN were checked against electron-beam damage. A threshold's largest part is the energy to free an atom, which was checked by 24 elements' cohesive energies, without zero-point or spin–orbit terms. In r²SCAN those are a mean of 0.36 eV (6%) off, and the differences between elements 0.51 eV (25%), of which 94% have the right sign. The three thresholds meet the marks that were set beforehand, and those differences miss theirs, of 20%. Neither check has a surface of this sort, so it's unchecked.", "slab": "Ge₂₈H₂₄O₁₆Si₂₈, over 122 Å². The slab was cut from the bulk crystal, with 7 atomic layers and an H-capped back. The lowest 2 layers and their H are held. Of the surface before its modification: The alloy is one random arrangement, with each layer half Ge and every dimer Si–Ge, whereas Ge gathers at a real face. The modified layer is the lowest, in r²SCAN+rVV10 in our DFT code, of those that learned potentials proposed after 17,257 trial structures. A plasma leaves a layer that is less ordered, and often thicker. Its lattice is r²SCAN+rVV10's, from our DFT code. Its free atoms were relaxed in r²SCAN in VASP, to a largest force of 0.04 eV/Å.", "threshold_in_r²SCAN": {"eV": 21.8, "between_eV": [21.23, 22.4], "found": "as the middle of those two kicks, to within 2.7%", "the_Si_leaves_just_above_it_as": "SiO", "ratio_to_the_frozen_removal_energy": 1.38}, "the_kicked_atoms": {"about": "In r²SCAN, before the kick. Bonds are judged by distance, up to 1.25 times the covalent radii's sum, but none is counted between a compound's cations, and only one for an H on a non-metal. Bader's charges scatter by about 0.1 e between like atoms, and divide a bond between the host's own atoms unreliably.", "kicked_mass_Da": 44.1, "depth_of_the_Si_under_the_highest_atom_Å": 4.83, "bonds_to_the_rest_Å": {"Si–O": [1.61, 1.63, 1.63], "O–Si": [1.65]}, "bonds_within_the_group_Å": {"Si–O": [1.62]}, "in_the_way": "Going straight, a kicked Si would pass 2.54 Å from Si 64. They're 2.93 Å apart at rest, and their covalent radii sum to 2.22.", "Bader_charges_e": {"the_kicked_Si": 3.22, "the_whole_group": 1.6, "mean_of_the_atoms_that_hold_it": {"O": -1.63, "Si": 3.22}}, "the_slab's_gap_on_these_k_points_eV": 1.45}, "frozen_removal_energy": {"about": "The energy to take the kicked atoms far away with every atom frozen, theirs and the slab's, as single points on the r²SCAN structure. The slab and the free atoms are each neutral, and each the lowest that a few starting spins led to. The other methods start from r²SCAN's electronic states, and only rVV10 has long-range dispersion. Nothing relaxes, so it's more than a desorption energy.", "eV": {"r²SCAN": 15.78, "r²SCAN+rVV10": 15.98, "PBEsol": 15.08, "RPBE": 13.22, "HSE06": 16.39}, "the_methods": "agree that it costs energy", "spread_eV": 3.17, "spread_%_of_r²SCAN's": 20.1, "moments_in_r²SCAN_μB": {"free SiO": 0, "the slab that is left": 2.61}, "note": "A level of the slab's is partly filled, by the smearing or at only some k-points, so its moment isn't an isolated vacancy's."}, "trials_in_r²SCAN": [{"kick_eV": 21.23, "outcome": "the Si turned back", "after_fs": 331, "steps_calculated": 239, "highest_rise_of_the_group's_centre_Å": 5.47, "gained_by_changes_of_spin_state_eV": 0.04, "drift_of_the_total_energy_%_of_the_kick": 2.2}, {"kick_eV": 22.4, "outcome": "SiO leaves", "after_fs": 225, "steps_calculated": 206, "highest_rise_of_the_group's_centre_Å": 6.52, "kinetic_energy_along_the_normal_eV": 0.53, "binding_that_remains_eV": 0.02, "spare_eV": 0.32, "gained_by_changes_of_spin_state_eV": 0.05, "drift_of_the_total_energy_%_of_the_kick": 2.4}], "the_slowest_flight_that_left": {"about": "In r²SCAN, after the kick of 22.4 eV. The rise, the kinetic energy and the pull are along the normal, for the centre of mass of the kicked atoms with any ligands that hung on them, less any that have broken away. Their moment is that within the PAW spheres, which hold only part of it.", "columns": ["fs", "rise_Å", "kinetic_energy_eV", "the_cell's_potential_energy_eV", "pull_back_eV_per_Å", "moment_μB"], "rows": [[5.53, 0.53, 18.86, 3.43, 10.75, 0.0], [11.58, 1.04, 13.01, 8.57, 11.41, 0.0], [18.76, 1.52, 8.78, 11.69, 6.11, 0.34], [28.63, 2.08, 5.95, 12.54, 3.99, 0.18], [38.99, 2.56, 4.21, 13.16, 3.3, 0.05], [50.54, 3.02, 3.38, 14.06, -0.24, 0.06], [64.47, 3.54, 2.67, 14.48, 3.15, 0.0], [81.25, 4.03, 1.36, 16.58, 1.71, 0.23], [103.75, 4.52, 1.02, 16.76, 0.33, 0.0], [129.25, 5.03, 0.75, 15.01, 0.48, 0.0], [159.11, 5.51, 0.52, 15.06, -0.37, 0.0], [191.71, 6.01, 0.53, 15.82, 0.04, 0.0], [224.56, 6.51, 0.53, 15.32, 0.03, 0.0]], "hardest_pull_eV_per_Å": 11.92, "at_a_rise_of_Å": 0.79, "as_SiO_comes_clear": {"angle_from_the_normal_deg": 52, "kinetic_energy_of_its_sideways_motion_eV": 0.86, "kinetic_energy_of_its_rotation_and_vibration_eV": 0.15, "kinetic_energy_of_the_slab_eV": 5.82, "largest_move_of_an_atom_of_the_slab_Å": 5.26}}, "tests_of_the_method": {"The frozen removal energy in r²SCAN on a Γ-centred 3×3 mesh": {"eV": 15.77, "difference_eV": -0.01, "difference_%": -0.1}}, "structure": {"about": "In Å, with atoms counted from 0.", "cell": [[11.067, 0.0, 0.0], [0.0, 11.067, 0.0], [0.0, 0.0, 27.6]], "symbols": ["Si", "Si", "Ge", "Si", "Ge", "Si", "Ge", "Ge", "Ge", "Si", "Ge", "Si", "Si", "Si", "Ge", "Ge", "H", "H", "H", "H", "H", "H", "H", "H", "H", "H", "H", "H", "H", "H", "H", "H", "Si", "Ge", "Ge", "Si", "Ge", "Si", "Si", "Ge", "Si", "Ge", "Si", "Ge", "Si", "Ge", "Ge", "Si", "Ge", "Si", "Si", "Ge", "Si", "Ge", "Ge", "Si", "Si", "Ge", "Ge", "Ge", "Si", "Si", "Si", "Ge", "Si", "H", "O", "H", "O", "O", "O", "H", "H", "O", "O", "O", "O", "O", "O", "Ge", "Si", "Si", "Ge", "Si", "Ge", "Ge", "H", "H", "O", "H", "O", "O", "H", "O", "O", "O"], "positions": [[8.3, 5.533, 2.959], [0.0, 8.3, 2.959], [8.3, 0.0, 2.959], [0.0, 2.767, 2.959], [2.767, 5.533, 2.959], [5.533, 8.3, 2.959], [2.767, 0.0, 2.959], [5.533, 2.767, 2.959], [9.683, 4.15, 4.343], [1.383, 6.917, 4.343], [9.683, 9.683, 4.343], [1.383, 1.383, 4.343], [4.15, 4.15, 4.343], [6.917, 6.917, 4.343], [4.15, 9.683, 4.343], [6.917, 1.383, 4.343], [7.483, 4.721, 2.046], [9.133, 6.326, 2.044], [0.831, 9.102, 2.049], [10.237, 7.505, 2.044], [7.467, 10.225, 2.018], [9.121, 0.841, 2.006], [10.257, 1.954, 2.036], [0.807, 3.582, 2.037], [3.584, 6.371, 2.0], [1.93, 4.685, 2.029], [6.342, 9.119, 2.042], [4.724, 7.488, 2.036], [1.928, 10.234, 2.017], [3.598, 0.842, 2.015], [6.372, 3.599, 2.017], [4.704, 1.916, 2.021], [0.06, 5.529, 5.738], [2.706, 8.32, 5.686], [11.059, 0.012, 5.729], [2.757, 2.778, 5.714], [5.542, 5.517, 5.712], [8.272, 8.295, 5.677], [5.531, 11.091, 5.768], [8.356, 2.725, 5.816], [1.512, 4.222, 7.129], [4.161, 7.015, 7.066], [1.333, 9.655, 7.071], [4.112, 1.41, 7.186], [6.921, 4.135, 7.089], [9.627, 6.892, 7.042], [6.953, 9.691, 7.13], [9.69, 1.259, 7.217], [2.809, 5.668, 8.537], [5.664, 8.201, 8.455], [2.857, 10.785, 8.404], [5.516, 2.946, 8.62], [8.281, 5.456, 8.407], [10.909, 8.389, 8.455], [8.233, 11.135, 8.662], [0.425, 3.134, 8.913], [4.179, 9.376, 9.734], [6.811, 1.525, 10.069], [9.658, 4.222, 9.899], [1.092, 6.891, 9.854], [9.612, 9.71, 9.988], [2.127, 1.453, 10.792], [5.043, 0.74, 11.45], [8.346, 2.834, 11.364], [0.738, 10.399, 12.264], [9.27, 1.938, 12.212], [5.359, 0.707, 13.036], [5.416, -0.195, 13.409], [3.701, 1.659, 11.156], [1.33, 11.921, 12.066], [0.064, 10.263, 13.733], [-0.65, 10.858, 13.977], [0.211, 5.276, 12.503], [-0.211, 1.771, 8.271], [1.91, 9.286, 12.224], [4.808, -0.781, 10.947], [1.463, 2.809, 10.171], [1.955, 0.365, 9.616], [8.412, 8.924, 10.773], [4.68, 4.93, 9.999], [7.967, 7.544, 11.505], [5.918, 7.624, 13.827], [6.647, 6.496, 9.787], [10.583, 5.821, 11.311], [2.719, 8.074, 11.106], [3.78, 5.984, 12.095], [2.793, 5.134, 12.926], [7.578, 3.763, 12.326], [9.358, 6.772, 11.865], [4.2, 9.048, 14.201], [5.077, 9.034, 13.801], [6.373, 7.364, 15.363], [6.598, 6.467, 15.625], [7.202, 7.905, 12.877], [5.084, 6.35, 13.298], [-0.401, 10.24, 11.101]], "held_atoms": [0, 1, 2, 3, 4, 5, 6, 7, 8, 9, 10, 11, 12, 13, 14, 15, 16, 17, 18, 19, 20, 21, 22, 23, 24, 25, 26, 27, 28, 29, 30, 31], "kicked_atoms": [61, 69], "direction_of_the_kick": [0, 0, 1], "moves_of_over_0.2_Å_by_the_end_of_the_trial_at_22.4_eV": {"Si 32": [-0.17, 0.2, -0.13], "Ge 36": [-0.11, 0.14, 0.15], "Si 40": [-0.11, 0.31, -0.23], "Ge 41": [-0.09, 0.17, 0.28], "Ge 43": [0.1, 0.21, -0.15], "Ge 46": [-0.21, 0.13, 0.23], "Si 49": [-0.47, 0.68, 0.52], "Si 50": [0.3, 0.16, 0.03], "Ge 51": [-0.04, 0.06, 0.2], "Si 52": [-0.24, 0.21, 0.1], "Si 55": [0.04, 0.22, -0.22], "Si 56": [-0.06, 0.53, 1.48], "Ge 58": [-0.17, -0.02, -0.11], "Si 61": [3.36, -0.55, 7.41], "Si 62": [-0.17, -1.71, 2.68], "Ge 63": [-0.2, 0.09, 0.16], "Si 64": [-0.58, -0.77, 0.48], "H 65": [-0.15, 0.2, 0.2], "O 66": [0.72, -0.73, 1.41], "H 67": [1.32, -0.07, 0.35], "O 68": [0.46, -2.74, 4.46], "O 69": [3.67, 0.86, 4.95], "O 70": [-1.16, -0.94, 0.0], "H 71": [-1.35, -1.87, -0.34], "O 73": [0.14, 0.12, -0.2], "O 74": [-0.64, -0.85, 0.76], "O 75": [-0.72, 0.25, 1.77], "O 76": [0.28, 0.56, -0.7], "O 77": [1.44, -0.47, 0.47], "O 78": [-0.03, 0.0, 0.21], "Si 81": [0.22, -0.43, 0.15], "Ge 82": [-0.31, 0.39, 0.04], "Ge 84": [-0.25, -0.17, 0.63], "Ge 85": [0.05, -0.17, 0.18], "H 86": [0.18, -0.43, -0.01], "H 87": [-0.22, 0.18, 0.02], "O 88": [0.09, 0.05, -0.32], "H 89": [-0.67, 0.55, 1.81], "O 90": [0.33, -0.49, -0.14], "O 91": [0.03, -0.29, 0.18], "H 92": [-0.6, -0.17, 0.33], "O 93": [0.41, -0.69, 0.26], "O 94": [0.26, -0.39, 0.02]}}, "run_times": ["r²SCAN relaxation in VASP (96 atoms): 1,753 s on 32 vCPUs (AMD EPYC).", "single point in VASP (r²SCAN), 5 runs (94 to 96 atoms): 96 to 1,406 s each on 32 vCPUs (AMD EPYC, Intel Xeon).", "single points of a free atom or molecule in VASP, in several spin states (r²SCAN), 2 runs (2 atoms): 40 to 46 s each on 16 vCPUs (AMD EPYC, Intel Xeon).", "a leg of a r²SCAN trajectory in VASP, 14 runs (96 atoms): 3,515 to 4,738 s each on 32 vCPUs (AMD EPYC, Intel Xeon).", "single points in VASP (r²SCAN, r²SCAN+rVV10, PBEsol, RPBE), 2 runs (94 to 96 atoms): 158 to 1,208 s each on 32 vCPUs (AMD EPYC, Intel Xeon).", "single points of a free atom or molecule in VASP, in several spin states (r²SCAN, r²SCAN+rVV10, PBEsol, RPBE) (2 atoms): 64 s on 16 vCPUs (Intel Xeon).", "r²SCAN single point in VASP, with Bader's charges by critic2 (96 atoms): 160 s on 32 vCPUs (Intel Xeon).", "single points in VASP (r²SCAN, HSE06), 2 runs (94 to 96 atoms): 2,006 to 6,628 s each on 32 vCPUs (AMD EPYC).", "single points of a free atom or molecule in VASP, in several spin states (r²SCAN, HSE06) (2 atoms): 64 s on 16 vCPUs (AMD EPYC)."]}